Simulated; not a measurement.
{"formula": "CoB4O7", "space_group": "Cmcm", "property": "effective masses", "method": {"name": "r²SCAN+U without spin–orbit coupling or phonons, as the bare bands' conductivity masses, averaged over each edge's carriers at 300 K", "program": "The DFT code and BoltzTraP2 26.3.1"}, "notes": ["A carrier's mass is the harmonic mean over directions.", "The distance to the next band is the least at one k-point, among the states within 0.1 eV of the edge.", "The masses are averaged over magnetic domains.", "The moments are held in their order, which a real crystal may have lost at 300 K. Another order, even of nearly the same energy, can halve or double a heavy mass.", "Values are capped at 50 mₑ. A heavier mass is only rough, and the interpolation's noise can make it far too light.", "These masses can depend strongly on the U, and with the same U two codes differed by a quarter in one of our tests. Real carriers in such a crystal may hop as small polarons, which are left out.", "The remaining notes are on the crystal's structure and ground state.", "A real form can lie above another if it is made at high pressure or temperature. DFT can also misrank two forms, as r²SCAN puts rutile above anatase, and hcp Co above bcc.", "In our tests on oxides, the gap in r²SCAN with a U missed measured ones by 0.5 eV on average, and was about as often too wide as too narrow.", "r²SCAN+U can choose the wrong magnetic order, or give one to a crystal that really has none."], "caution": "Some of these results are doubtful; see the notes after them.", "values": {"electron_mass_mₑ": "over 50", "electron_masses_by_direction_mₑ": {"along c": "over 50", "along b": "over 50", "along a": "over 50"}, "electron_density_of_states_mass_mₑ": 23, "effective_density_of_conduction_states_at_300_K_per_cm3": 2.8e+21, "distance_to_the_next_conduction_band_of_its_spin_eV": 0.13, "hole_mass_mₑ": 15, "hole_masses_by_direction_mₑ": {"along b": 8.3, "along c": 20, "along a": 36}, "hole_density_of_states_mass_mₑ": 15, "effective_density_of_valence_states_at_300_K_per_cm3": 1.5e+21, "distance_to_the_next_valence_band_of_its_spin_eV": 0.0}, "structure": {"cell": {"a": 10.859, "b": 6.474, "c": 5.174}, "sites": [["Co", "4c", 0, 0.2421, 0.25], ["B", "8e", 0.2966, 0, 0], ["B", "8g", 0.1172, 0.808, 0.25], ["O", "4c", 0, 0.9209, 0.25], ["O", "8g", 0.22, 0.9756, 0.25], ["O", "16h", 0.1287, 0.3171, 0.5225]], "relaxed_in": "r²SCAN+U (U = 2.3 eV on Co)", "starting_structure": "a calculated one from the Materials Project"}, "ground_state": {"method": "r²SCAN+U", "program": "dft", "energy_above_hull_meV_per_atom": 24, "magnetic_order": "antiferromagnetic"}, "notes_on_the_results": {"notes": ["Electrons: 57 mₑ along c, 140 along b and 560 along a, with a harmonic mean of 110. Their density-of-states mass, with all bands and valleys, is 23.0 mₑ. At the edge's own wavevector, the next band of its spin lies 0.19 eV higher. Among the states within 0.1 eV of the edge, that vertical distance falls to about 0.13 eV.", "The magnetic cell is twice as large as the crystal's primitive cell. That folds the bands, so the next band can be the same one, brought from another wavevector.", "The remaining notes are on the crystal's structure and ground state.", "The crystal lies 24 meV per atom above another structure of this formula, one from the Materials Project in space group Pbca."], "on_the_method": {"known_error": "We have no test on magnets or on bands as narrow as its electrons' and holes', whose masses depend strongly on the functional and the U, and whose real carriers often hop as small polarons."}}, "run_times": {"this_property": ["r²SCAN+U single point with band energies, 5 runs (48 atoms, 144 k-points, spin-polarised): from 87 s (bands at 85 k-points) to 3.3 min (bands at 320 k-points) on 16 vCPUs (AMD EPYC), summing to 12 min.", "BoltzTraP2, band interpolation and Boltzmann transport (48 atoms, 20 bands, 356 irreducible k-points): 7 s on 4 vCPUs (Intel Xeon).", "Together these used 3.3 vCPU-hours."]}}